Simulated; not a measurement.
{"formula": "BaBr2", "space_group": "P-62m", "property": "Raman spectrum", "method": {"name": "harmonic modes at Γ, from force constants by displacements in r²SCAN+rVV10, and Born charges and Raman tensors by perturbation theory in r²SCAN, with Placzek's formula for a powder's areas at 532 nm and 300 K, off resonance", "program": "The DFT code, with our own scripts for the modes, their symmetries and their areas", "known_error": "In our tests on 40 insulators, half of 110 measured Raman lines were met within 1.4%, and nine in ten within 7%; the line of largest area was the one that is measured strongest in 8 of 10 crystals (whose spectra we took from memory), and no efficiency was set against a measured one."}, "notes": ["Strongest means of largest area. Widths aren't calculated, and a narrow line may stand taller.", "Only a few kinds of bond are examined in naming a mode's motion, so it may also stretch others.", "The remaining notes are on the crystal's structure and ground state.", "The gap of a halide in r²SCAN+rVV10 is typically 25 to 35% too narrow, by our tests."], "caution": "Some of these results are doubtful; see the notes after them.", "structure": {"cell": {"a": 8.482, "c": 4.826}, "sites": [["Ba", "1a", 0, 0, 0], ["Ba", "2d", "1/3", "2/3", 0.5], ["Br", "3f", 0.4093, 0, 0], ["Br", "3g", 0.7435, 0, 0.5]], "relaxed_in": "r²SCAN+rVV10", "starting_structure": "a calculated one from the Materials Cloud three-dimensional crystals database, as copied in the data set Massive Atomic Diversity"}, "values": {"lines_allowed_by_symmetry": 10, "strongest_line_cm-1": 126, "strongest_line_percent_of_area": 24, "strongest_line_efficiency_1e-9_per_cm_per_sr": 24, "total_efficiency_1e-9_per_cm_per_sr": 100, "lines": [{"frequency_cm-1": 63, "symmetry": "E′", "area_percent_of_strongest": 38, "kinetic_energy_and_motion": "Br 87%; stretches Ba–Br"}, {"frequency_cm-1": 79, "symmetry": "E′", "area_percent_of_strongest": 17, "kinetic_energy_and_motion": "Ba 71%, Br 29%"}, {"frequency_cm-1": 80, "symmetry": "E″", "area_percent_of_strongest": 91, "kinetic_energy_and_motion": "Br 100%"}, {"frequency_cm-1": 82, "symmetry": "A1′", "area_percent_of_strongest": 72, "kinetic_energy_and_motion": "Br 100%"}, {"frequency_cm-1": 92, "symmetry": "E′", "area_percent_of_strongest": 10, "kinetic_energy_and_motion": "Br 69%, Ba 31%; stretches Ba–Br"}, {"frequency_cm-1": 96, "symmetry": "E′", "area_percent_of_strongest": 17, "kinetic_energy_and_motion": "Ba 86%"}, {"frequency_cm-1": 100, "symmetry": "E″", "area_percent_of_strongest": 64, "kinetic_energy_and_motion": "Br 100%"}, {"frequency_cm-1": 126, "symmetry": "E′", "area_percent_of_strongest": 100, "kinetic_energy_and_motion": "Br 72%, Ba 28%"}, {"frequency_cm-1": 133, "symmetry": "E′", "area_percent_of_strongest": 5, "kinetic_energy_and_motion": "Br 74%, Ba 26%; stretches Ba–Br"}, {"frequency_cm-1": 145, "symmetry": "A1′", "area_percent_of_strongest": 11, "kinetic_energy_and_motion": "Br 100%"}], "optical_modes_by_where_symmetry_allows_them": {"Raman": "2A1′ + 2E″", "infrared": "3A2″", "Raman and infrared": "6E′", "neither Raman nor infrared": "A1″ + 2A2′"}, "mean_electronic_permittivity": 3.51}, "ground_state": {"method": "r²SCAN+rVV10", "program": "dft", "energy_above_hull_meV_per_atom": 0, "magnetic_order": "none"}, "notes_on_the_results": {"notes": ["The line at 80 cm⁻¹ is 91% as strong as the strongest, so a small error could make them change places.", "For the three strongest lines, the sites with at least 15% of the kinetic energy are: Br2 (65%) and Ba2 (27%) in the E′ line at 126 cm⁻¹; Br1 (95%) in the E″ line at 80 cm⁻¹; Br1 (92%) in the A1′ line at 82 cm⁻¹. An element's sites are numbered in the structure's order.", "Polar modes are given at their transverse frequencies, with only the Raman area that is scattered within about 15 cm⁻¹ of those. Their longitudinal and oblique waves scatter at other frequencies, up to 164 cm⁻¹, and are left out of the lines, the total and the shares.", "A separate calculation of its harmonic spectrum, by frozen waves, found no imaginary mode at its own wavevectors."]}, "run_times": {"this_property": ["r²SCAN+rVV10 finite-difference Γ-point phonons with their ground state (9 atoms, 45 k-points): 42 s on 16 vCPUs (Intel Xeon).", "r²SCAN DFPT permittivity and Born charges with their ground state (9 atoms, 45 k-points, further k-points of its own for the field's response): 28 s on 4 vCPUs (AMD EPYC).", "r²SCAN DFPT Raman tensors and χ⁽²⁾ with their ground state (9 atoms, 16 k-points, 45-point k-mesh for the density and further k-points of its own for the field's response): 35 s on 16 vCPUs (AMD EPYC).", "Together these used 22 vCPU-minutes."]}}